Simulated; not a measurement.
{"material": "amorphous SiO₂/largely crystalline HfO₂ with an oxide layer of 75% Ga and 25% Pr", "family": "dipole layers between amorphous silica and largely crystalline hafnia", "design": {"dopant": "Ga", "codopant": "Pr", "share": 25}, "added_cations_1e14_per_cm2": {"Ga": 5.44, "Pr": 1.81}, "method": "Learned potentials made this structure. NEP89 quenched the two films, and PET-MAD relaxed them, and then, with every mass set to 25 u, melted the middle of the stack at 5000 K, held it at 3200 K for 4.5 ps, cooled it to 1400 K in 9 ps and then to 100 K, and relaxed it. r²SCAN in our DFT code at 500 eV (PAW, Γ point, dipole correction) then relaxed it for up to 12 steps, towards 0.12 eV/Å. Atoms tagged 0 stayed where the potentials put them, and those tagged 2 moved as one body. The undoped stacks' and crystalline oxides' values were calculated beforehand in our DFT code, with the same PAW files. A threshold shift is the vacuum step of a blank, which is the same stack with a layer of HfO₂, less this stack's. The learned potential is poor for open 4f shells, so it melted La in place of Pr, and only the DFT relaxation tells the two apart. There Pr is trivalent, with its 4f electrons held in the core, so their levels are left out of the gap.", "check_against_measurements": "This method missed its check: for six elements, differences between mean shifts were 0.32 V off, where 0.25 was allowed and predicting no change gives 0.44. That supports a large change's direction, and not its size. The other quantities are unchecked. No measured shift was compared for Ga. No measured shift was compared for Pr.", "limits": "There is no silicon channel, gate metal or fixed charge, and the layer was put at the interface by hand. The potentials have no explicit long-range electrostatics. PET-MAD's energies favour large dipoles more than r²SCAN's do, so it probably exaggerates differences between layers. The slab's free faces can set its gap. The melt's height is fixed by an assumed volume for each oxide, which the added thickness mostly repeats.", "note": "This is one small glass. Its step scatters from glass to glass by 0.6 to 1.2 V, depending on the layer, so only the mean of many is a prediction. A state's shares are as our DFT code divides it among the atoms, and another division would give other shares.", "caution": "Some of these results are doubtful; see the notes after them.", "zero_of_the_shifts": "The blank only adds HfO₂ to HfO₂, which should shift nothing, yet its vacuum step lies 0.26 ± 0.05 V from that of the stack with no layer, for an unknown cause. So the zero of these shifts is unsure by about that much, and those from the blank were mostly more negative than the measured ones. This layer's mean shift is negative from the blank and positive from the stack with no layer, so the calculation doesn't show which way it moves a threshold.", "threshold_shift_of_all_cells_V": {"mean": -0.034, "standard_error": 0.068, "cells": 127, "mean_from_the_stack_with_no_layer": 0.227}, "r2SCAN": {"vacuum_step_hafnia_less_silica_eV": -1.465, "slab_gap_eV": 4.164, "highest_filled_state_shares": {"O": 0.96, "Si": 0.0, "Hf": 0.04, "Ga": 0.0, "Pr": 0.0}, "lowest_empty_state_shares": {"O": 0.56, "Si": 0.02, "Hf": 0.22, "Ga": 0.09, "Pr": 0.12}, "threshold_shift_V": -0.18, "largest_force_left_eV_per_angstrom": 0.09, "dopants": {"Ga": {"effective_coordination_number": 4.3, "oxygen_bond_angstrom": 1.873, "share_of_its_oxygens_on_Si": 0.27, "share_of_its_oxygens_on_Hf": 0.73}, "Pr": {"effective_coordination_number": 4.56, "oxygen_bond_angstrom": 2.368, "share_of_its_oxygens_on_Si": 0.22, "share_of_its_oxygens_on_Hf": 0.78}}, "Si_O_Si_bridges": 43, "oxygens_on_one_Si": 10, "O_O_bonds": 0}, "structure_from_the_learned_potentials": {"cell_angstrom": [10.5, 10.5, 29.0], "elements": "O Si Si O O Si Si O O Si O O Si O O O O O Si O O O O O O O O O Si O O Si O O O Si Si O O O Si O O O Si O O Si O O Si Si Si O Si O O O O Si O O Si Si Si O Si Si O O O O O O Hf O Hf Hf O O O O Hf Hf O Hf O O O O O O Hf Hf O O Hf Hf O O Hf O O Hf Hf O O O O Hf Hf O O Hf O O Hf O O O O O Hf O O Hf O Hf O Hf O O O O Hf O O O Hf O O O O Hf O O O O Ga O O O O Ga Pr Ga Ga Ga O O O O Ga Pr", "tags": "01110100000101101000111101010101000000001111011110100011100101011101100111221122212122111222121122112212222111121121112212121211122222121122112111111111111111111111", "positions_angstrom": [[0.079, 10.281, 7.788], [8.22, 3.731, 11.82], [7.375, 6.0, 10.362], [1.032, 3.656, 9.944], [1.404, 2.57, 7.584], [6.767, 3.297, 9.245], [5.028, 10.358, 7.152], [2.867, 2.865, 5.474], [10.083, 4.404, 7.807], [9.795, 4.608, 6.196], [2.537, 8.238, 8.556], [5.703, 2.133, 9.722], [1.362, 2.436, 5.962], [8.222, 8.715, 12.19], [3.966, 0.502, 10.772], [9.0, 10.304, 5.628], [7.464, 5.204, 11.799], [5.268, 10.115, 8.731], [1.043, 3.939, 8.384], [8.203, 4.44, 5.845], [8.357, 9.375, 9.464], [3.864, 5.726, 9.831], [9.958, 10.496, 12.726], [0.114, 8.596, 10.196], [4.459, 1.349, 6.848], [10.481, 6.51, 12.709], [0.972, 0.906, 5.572], [3.679, 8.326, 10.926], [0.024, 10.211, 6.15], [9.825, 3.939, 11.919], [4.045, 9.175, 6.619], [3.285, 9.779, 11.585], [6.815, 3.069, 7.628], [0.403, 8.743, 5.629], [2.076, 5.134, 7.989], [9.358, 0.05, 8.84], [3.682, 5.298, 8.211], [0.218, 3.483, 5.435], [10.279, 6.094, 5.746], [7.656, 1.917, 5.509], [3.158, 6.764, 10.909], [9.673, 8.416, 14.407], [6.716, 7.504, 10.467], [1.7, 9.97, 11.45], [0.621, 7.326, 6.369], [6.555, 4.942, 9.386], [7.73, 2.971, 13.135], [5.394, 0.569, 10.047], [6.45, 10.242, 10.986], [2.228, 7.192, 6.158], [8.894, 9.567, 13.489], [4.264, 2.882, 6.32], [7.805, 0.562, 6.374], [8.265, 0.832, 7.919], [0.402, 0.426, 11.49], [1.893, 4.093, 12.427], [7.964, 3.042, 10.341], [6.435, 10.212, 6.369], [4.238, 3.925, 7.577], [3.435, 9.687, 14.668], [4.31, 6.599, 7.457], [1.559, 6.676, 10.324], [3.308, 7.849, 7.167], [0.8, 3.384, 11.525], [1.117, 7.845, 9.193], [10.054, 0.741, 10.122], [7.058, 3.302, 6.057], [7.431, 8.969, 10.735], [0.834, 5.574, 14.851], [5.545, 3.432, 5.44], [0.199, 7.421, 7.953], [0.992, 1.85, 11.89], [9.828, 7.221, 19.779], [2.616, 5.288, 18.366], [4.289, 3.75, 22.039], [0.407, 3.753, 23.513], [5.878, 8.982, 19.331], [9.473, 6.404, 14.536], [5.704, 5.505, 21.556], [3.175, 5.5, 21.751], [2.849, 0.249, 23.562], [9.82, 9.125, 17.717], [6.952, 1.999, 23.139], [0.852, 5.479, 19.533], [8.426, 5.5, 21.751], [6.953, 8.999, 23.14], [4.564, 0.274, 19.879], [1.718, 9.596, 17.579], [7.105, 3.536, 19.13], [8.098, 7.249, 23.563], [5.658, 3.753, 23.511], [5.702, 2.003, 21.554], [3.262, 0.24, 18.221], [1.704, 8.998, 23.141], [8.015, 10.309, 14.602], [9.744, 3.826, 19.886], [1.703, 5.499, 23.142], [4.29, 7.25, 22.04], [5.532, 3.338, 15.056], [0.147, 4.862, 17.677], [1.703, 1.999, 23.139], [0.408, 0.253, 23.513], [7.704, 5.544, 14.779], [9.54, 3.75, 22.039], [9.54, 7.252, 22.04], [0.407, 7.255, 23.515], [0.453, 2.004, 21.556], [4.845, 1.881, 17.724], [9.871, 0.247, 19.976], [8.59, 7.437, 18.156], [6.096, 5.578, 19.349], [3.176, 8.999, 21.751], [5.033, 6.071, 17.715], [8.843, 3.792, 17.966], [8.099, 0.249, 23.562], [1.716, 3.663, 20.051], [4.087, 2.507, 15.934], [4.647, 3.757, 19.834], [2.848, 7.247, 23.564], [3.175, 2.002, 21.75], [7.107, 7.353, 19.67], [8.425, 9.001, 21.751], [0.616, 9.169, 19.429], [2.849, 3.749, 23.565], [1.79, 7.419, 19.413], [9.539, 0.251, 22.038], [6.97, 0.296, 18.944], [5.949, 1.944, 19.459], [9.734, 6.962, 16.442], [4.288, 0.251, 22.038], [5.657, 0.254, 23.512], [0.454, 5.505, 21.557], [8.425, 2.001, 21.749], [5.657, 7.253, 23.515], [0.824, 8.433, 16.22], [0.454, 9.003, 21.555], [1.907, 0.244, 19.748], [4.304, 8.901, 18.055], [6.954, 5.499, 23.141], [5.704, 9.003, 21.556], [4.592, 7.168, 19.93], [2.309, 2.105, 18.063], [8.099, 3.749, 23.564], [0.601, 1.935, 19.48], [7.064, 8.578, 17.404], [3.756, 9.985, 13.112], [8.081, 2.932, 16.274], [1.881, 9.219, 14.777], [10.074, 7.072, 11.071], [4.496, 8.575, 15.15], [9.792, 1.962, 17.944], [3.12, 6.471, 12.498], [7.743, 5.619, 17.888], [7.294, 3.659, 14.758], [5.85, 7.096, 15.88], [3.383, 7.125, 18.389], [3.109, 3.59, 18.858], [1.676, 5.249, 16.542], [2.208, 7.072, 16.689], [8.929, 6.239, 9.974], [3.564, 0.567, 15.61], [2.832, 3.948, 16.02], [1.652, 5.675, 13.18], [8.26, 0.41, 16.849]]}, "structure_after_r2SCAN": {"cell_angstrom": [10.5, 10.5, 29.0], "elements": "O Si Si O O Si Si O O Si O O Si O O O O O Si O O O O O O O O O Si O O Si O O O Si Si O O O Si O O O Si O O Si O O Si Si Si O Si O O O O Si O O Si Si Si O Si Si O O O O O O Hf O Hf Hf O O O O Hf Hf O Hf O O O O O O Hf Hf O O Hf Hf O O Hf O O Hf Hf O O O O Hf Hf O O Hf O O Hf O O O O O Hf O O Hf O Hf O Hf O O O O Hf O O O Hf O O O O Hf O O O O Ga O O O O Ga Pr Ga Ga Ga O O O O Ga Pr", "tags": "01110100000101101000111101010101000000001111011110100011100101011101100111221122212122111222121122112212222111121121112212121211122222121122112111111111111111111111", "positions_angstrom": [[0.079, 10.281, 7.788], [8.206, 3.666, 11.725], [7.329, 5.966, 10.297], [0.94, 3.577, 9.927], [1.404, 2.57, 7.584], [6.774, 3.279, 9.22], [5.028, 10.358, 7.152], [2.867, 2.865, 5.474], [10.083, 4.404, 7.807], [9.795, 4.608, 6.196], [2.537, 8.238, 8.556], [5.754, 2.109, 9.742], [1.362, 2.436, 5.962], [8.322, 8.512, 11.963], [4.036, 0.505, 10.818], [9.0, 10.304, 5.628], [7.48, 5.168, 11.741], [5.268, 10.115, 8.731], [1.043, 3.939, 8.384], [8.203, 4.44, 5.845], [8.352, 9.311, 9.355], [3.912, 5.697, 9.813], [10.035, 10.242, 12.689], [0.133, 8.61, 10.164], [4.459, 1.349, 6.848], [10.439, 6.447, 12.523], [0.972, 0.906, 5.572], [3.738, 8.313, 10.89], [0.024, 10.211, 6.15], [9.791, 3.875, 11.994], [4.045, 9.175, 6.619], [3.313, 9.753, 11.539], [6.815, 3.069, 7.628], [0.403, 8.743, 5.629], [2.076, 5.134, 7.989], [9.358, 0.05, 8.84], [3.682, 5.298, 8.211], [0.218, 3.483, 5.435], [10.279, 6.094, 5.746], [7.656, 1.917, 5.509], [3.199, 6.755, 10.859], [9.542, 8.113, 14.278], [6.62, 7.458, 10.376], [1.751, 9.995, 11.313], [0.621, 7.326, 6.369], [6.496, 4.901, 9.37], [7.599, 2.762, 12.88], [5.433, 0.552, 10.052], [6.505, 10.192, 10.955], [2.228, 7.192, 6.158], [8.9, 9.332, 13.365], [4.264, 2.882, 6.32], [7.805, 0.562, 6.374], [8.265, 0.832, 7.919], [0.404, 0.352, 11.472], [1.913, 4.046, 12.309], [8.053, 3.064, 10.209], [6.435, 10.212, 6.369], [4.238, 3.925, 7.577], [3.386, 9.235, 14.527], [4.31, 6.599, 7.457], [1.626, 6.669, 10.302], [3.308, 7.849, 7.167], [0.76, 3.32, 11.515], [1.131, 7.795, 9.204], [9.992, 0.712, 10.157], [7.058, 3.302, 6.057], [7.392, 8.894, 10.584], [0.748, 5.356, 14.608], [5.545, 3.432, 5.44], [0.199, 7.421, 7.953], [0.891, 1.792, 11.958], [9.737, 6.74, 19.504], [2.528, 4.791, 18.057], [4.214, 3.285, 21.738], [0.333, 3.287, 23.212], [5.774, 8.531, 19.026], [9.361, 6.041, 14.273], [5.63, 5.04, 21.255], [3.1, 5.034, 21.45], [2.774, -0.217, 23.26], [9.725, 8.65, 17.458], [6.878, 1.534, 22.838], [0.773, 4.996, 19.241], [8.352, 5.035, 21.45], [6.879, 8.533, 22.838], [4.484, -0.174, 19.565], [1.612, 9.12, 17.286], [7.03, 3.081, 18.878], [8.024, 6.783, 23.262], [5.583, 3.288, 23.21], [5.627, 1.537, 21.252], [3.171, -0.228, 17.89], [1.629, 8.532, 22.84], [7.92, 10.075, 14.357], [9.67, 3.385, 19.587], [1.629, 5.033, 22.84], [4.216, 6.785, 21.739], [5.392, 2.911, 14.819], [0.044, 4.417, 17.371], [1.629, 1.534, 22.838], [0.333, -0.213, 23.211], [7.603, 5.142, 14.598], [9.466, 3.284, 21.738], [9.465, 6.786, 21.738], [0.332, 6.789, 23.214], [0.378, 1.538, 21.254], [4.702, 1.562, 17.453], [9.785, -0.221, 19.67], [8.497, 6.979, 17.905], [6.012, 5.111, 19.072], [3.101, 8.534, 21.45], [4.941, 5.586, 17.438], [8.75, 3.347, 17.695], [8.024, -0.217, 23.261], [1.648, 3.188, 19.764], [3.928, 2.047, 15.64], [4.553, 3.307, 19.558], [2.774, 6.781, 23.262], [3.1, 1.536, 21.449], [7.003, 6.908, 19.388], [8.351, 8.535, 21.45], [0.544, 8.7, 19.141], [2.775, 3.284, 23.264], [1.701, 6.939, 19.114], [9.465, -0.215, 21.737], [6.847, -0.135, 18.596], [5.84, 1.51, 19.161], [9.588, 6.518, 16.173], [4.214, -0.215, 21.737], [5.582, -0.211, 23.211], [0.38, 5.039, 21.256], [8.351, 1.536, 21.448], [5.582, 6.788, 23.213], [0.754, 7.939, 15.948], [0.379, 8.538, 21.254], [1.826, -0.229, 19.444], [4.195, 8.425, 17.778], [6.88, 5.033, 22.84], [5.63, 8.538, 21.255], [4.5, 6.695, 19.635], [2.187, 1.634, 17.756], [8.025, 3.283, 23.262], [0.538, 1.463, 19.181], [6.969, 8.115, 17.123], [3.706, 9.914, 13.091], [7.959, 2.47, 16.032], [1.844, 8.708, 14.513], [9.814, 7.268, 11.064], [4.476, 8.12, 14.845], [9.717, 1.522, 17.662], [3.163, 6.415, 12.435], [7.646, 5.164, 17.623], [7.157, 3.245, 14.569], [5.831, 6.6, 15.642], [3.302, 6.633, 18.092], [3.034, 3.098, 18.551], [1.579, 4.798, 16.256], [2.158, 6.61, 16.428], [8.855, 6.283, 9.896], [3.464, 0.01, 15.618], [2.66, 3.466, 15.678], [1.619, 5.664, 12.97], [8.234, -0.045, 16.657]]}, "notes_on_the_results": {"known_limit": "Where our DFT code holds a lanthanide's 4f shell in the core, it uses pslibrary's PAW files with an added f projector. That projector was set by agreement with VASP, so a repeat in VASP isn't wholly independent. "}, "run_times": ["melt and quench of 2 cells with the learned potential PET-MAD, 64 runs (164 atoms): 2,189 to 5,315 s each on 4 vCPUs (AMD EPYC, Intel Xeon).", "r²SCAN relaxation in our DFT code, 127 runs (164 atoms): 112 to 1,288 s each on 16 vCPUs (AMD EPYC, Intel Xeon).", "HSE06 single point in our DFT code, 4 runs (164 atoms): 423 to 804 s each on 16 vCPUs (AMD EPYC, Intel Xeon).", "r²SCAN relaxation in our DFT code (164 atoms): 599 s on 16 vCPUs (AMD EPYC)."]}